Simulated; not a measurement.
{"formula": "Mg5In2Ga5", "space_group": "C2/m", "property": "relaxed structure and formation energy", "method": {"name": "r²SCAN", "program": "dft", "known_error": "On alloys and other crystals with few anions or none in our tests, it missed measured formation enthalpies by 0.05 eV per atom and volumes by 1.5% on average. Its competing phases and elements may have used any of our builds. Put on one zero, their energies agreed within 0.13 meV per atom in nine of ten, but about one magnetic run in fifty ended in another state."}, "notes": ["DFT took every step of the relaxation. No distortion of lower symmetry was looked for, except any that an order of spins or orbitals brings, so the crystal may be unstable against one.", "The hull is built from a list of measured and predicted phases of these elements, in the same method. Most of those were relaxed by a learned potential and then loosely by DFT, which in a few left the potential's cell as it was.", "The states at the Fermi level are averaged over about 0.1 eV.", "A label such as Mg1 counts that element's sites, in the structure's order.", "The formation energy is relative to hcp Mg, tetragonal In and α-Ga.", "Our list of phases has no other structure of this formula, so none was compared."], "caution": "Some of these results are doubtful; see the notes after them.", "structure": {"cell": {"a": 13.93, "b": 4.111, "c": 10.017, "beta": 122.78}, "sites": [["Mg", "2a", 0, 0, 0], ["Mg", "4i", 0.0932, 0, 0.7657], ["Mg", "4i", 0.1644, 0, 0.5214], ["In", "4i", 0.4165, 0, 0.7383], ["Ga", "2d", 0, 0.5, 0.5], ["Ga", "4i", 0.2508, 0, 0.2208], ["Ga", "4i", 0.3396, 0, 0.9849]], "relaxed_in": "r²SCAN", "before_relaxation": {"source": "a calculated one from the Alexandria database", "space_group": "C2/m", "cell": {"a": 13.471, "b": 4.193, "c": 10.103, "beta": 119.31}, "sites": [["Mg", "2a", 0, 0, 0], ["Mg", "4i", 0.0913, 0, 0.7582], ["Mg", "4i", 0.1619, 0, 0.5093], ["In", "4i", 0.4144, 0, 0.7432], ["Ga", "2d", 0, 0.5, 0.5], ["Ga", "4i", 0.2495, 0, 0.2398], ["Ga", "4i", 0.3303, 0, 0.9931]]}}, "values": {"formation_energy_eV_per_atom": -0.065, "energy_above_hull_meV_per_atom": 94, "cohesive_energy_eV_per_atom": 2.36, "band_gap_eV": 0.0, "states_at_fermi_level_per_eV_per_atom": 0.34, "unenhanced_sommerfeld_coefficient_mJ_per_K2_per_mol_of_atoms": 0.81, "density_g_per_cm3": 4.82, "volume_Å3_per_atom": 20.09, "magnetic_order": "none", "dimensions_of_bonding": 3, "is_polar": false, "nearest_neighbours_Å": {"Ga–Ga": 2.69, "Mg–Ga": 2.9, "Mg–In": 2.96}, "neighbours": {"Mg1": "6 Ga (2 at 2.95 and 4 at 2.98 Å), 4 In at 3.02 Å and 2 Mg at 3.24 Å [cuboctahedron]", "Mg2": "7 Ga at 2.90 to 3.04 Å, 3 Mg (1 at 3.10, 1 at 3.16 and 1 at 3.24 Å) and 2 In at 3.10 Å [cuboctahedron]", "Mg3": "3 In (1 at 2.96 and 2 at 3.01 Å), 4 Ga at 3.00 Å and 4 Mg (1 at 3.10, 1 at 3.16 and 2 at 3.35 Å)", "In": "7 Mg at 2.96 to 3.10 Å and 5 Ga at 3.01 to 3.30 Å [cuboctahedron]", "Ga1": "8 Mg (4 at 3.00 and 4 at 3.04 Å), 2 Ga at 3.06 Å and 2 In at 3.17 Å [cuboctahedron]", "Ga2": "4 Ga (2 at 2.69, 1 at 3.06 and 1 at 3.21 Å), 5 Mg (2 at 2.94, 1 at 2.95 and 2 at 3.00 Å) and 2 In at 3.30 Å", "Ga3": "3 Ga (2 at 2.69 and 1 at 3.21 Å), 5 Mg (1 at 2.90, 2 at 2.97 and 2 at 2.98 Å) and 2 In at 3.01 and 3.18 Å"}, "lowest_mixture_of_other_formulas": [{"formula": "MgGa", "space_group": "Cmcm", "share_of_atoms": 0.5, "formation_energy_eV_per_atom": -0.173, "structure_is_by_analogy": true}, {"formula": "MgInGa", "space_group": "F-43m", "share_of_atoms": 0.5, "formation_energy_eV_per_atom": -0.144, "structure_is_from": "Alexandria"}], "energy_above_that_mixture_meV_per_atom": 94, "lower_form_from_a_second_start": {"space_group": "C2/m", "cell": {"a": 15.533, "b": 4.268, "c": 9.514, "beta": 129.09}, "sites": [["Mg", "2a", 0, 0, 0], ["Mg", "4i", 0.0777, 0, 0.7652], ["Mg", "4i", 0.1808, 0, 0.568], ["In", "4i", 0.415, 0, 0.7139], ["Ga", "2d", 0, 0.5, 0.5], ["Ga", "4i", 0.2753, 0, 0.1688], ["Ga", "4i", 0.3511, 0, 0.959]]}}, "notes_on_the_results": {"notes": ["Started from a learned potential's guess instead, DFT relaxes the crystal into another form, with space group C2/m and 20.40 Å³ per atom, which is 11 meV per atom lower, and which the energy above the hull doesn't count.", "Neighbours in that form: Mg1 has 6 Ga (4 at 2.99 and 2 at 3.49 Å), 4 In at 3.03 Å and 2 Mg at 3.14 Å. Mg2 has 7 Ga at 2.89 to 3.05 Å, 2 In at 3.10 Å and 3 Mg (2 at 3.14 and 1 at 3.18 Å). Mg3 has 5 Ga (1 at 2.90, 2 at 3.02 and 2 at 3.25 Å), 3 In (1 at 2.96 and 2 at 2.99 Å) and 2 Mg at 3.14 and 3.18 Å. In has 3 Ga (1 at 2.94, 1 at 3.04 and 1 at 3.06 Å) and 7 Mg at 2.96 to 3.10 Å. Ga1 has 2 Ga at 2.87 Å, 8 Mg (4 at 2.92 and 4 at 3.25 Å) and 2 In at 3.04 Å [cuboctahedron]. Ga2 has 4 Ga (2 at 2.62, 1 at 2.87 and 1 at 2.89 Å) and 6 Mg (5 at 2.89 to 3.05 and 1 at 3.49 Å). Ga3 has 3 Ga (2 at 2.62 and 1 at 2.89 Å), 5 Mg (1 at 2.90, 2 at 2.99 and 2 at 3.00 Å) and 2 In at 2.94 and 3.06 Å.", "The other values and the later notes are of the crystal, and not of that form.", "No moments survive from a start with parallel spins."]}, "run_times": {"relaxation_and_ground_state": ["The learned potential PET-MAD, first guess at the structure, which DFT may not use (12 atoms): 11 s on 4 vCPUs (Intel Xeon).", "r²SCAN single point, 4 runs (12 atoms): from 12 s (144 k-points, light settings) to 20 s (48 k-points, spin-polarised) on 4 vCPUs (AMD EPYC), summing to 64 s.", "r²SCAN single point, 4 runs (12 atoms): from 8 s (135 k-points, spin-polarised, light settings) to 13 s (400 k-points) on 16 vCPUs (AMD EPYC), summing to 43 s.", "r²SCAN relaxation, 5 runs (12 atoms): from 11 s (81 k-points, 8 steps) to 33 s (400 k-points, 8 steps) on 16 vCPUs (AMD EPYC), summing to 1.8 min.", "r²SCAN single point with band energies (12 atoms, 200 k-points, bands at 270 k-points): 20 s on 16 vCPUs (AMD EPYC).", "Together these used 51 vCPU-minutes."]}}